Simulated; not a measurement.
{"molecule": "W(NtBu)2(NMe2)", "what": "How bis(tert-butylimido)(dimethylamido)tungsten ionises, takes up an electron and breaks into ions, in the gas", "formula": "C10H24N3W", "ligands": {"NtBu": "tert-butylimido", "NMe2": "dimethylamido"}, "about": "Each species is calculated as one molecule in vacuum, in its lowest form found. Molecules are chosen to fill series, and some have never been made.", "series": ["The ions of W(NtBu)ₙ(NMe2), in the gas", "The ions of W(NtBu)2(NMe2)ₙ, in the gas", "Ions by the loss of NtBu from W(NtBu)2(NMe2)ₙ, in the gas", "Ions by the loss of NMe2 from W(NtBu)ₙ(NMe2), in the gas"], "method": {"program": "PySCF 2.15.1, with density fitting. Our own code converges most of its orbitals, by direct minimisation, moves the atoms, and does some of its sums in a faster order.", "structures": "Relaxed in ωB97X-D3(BJ) and def2-TZVP (def2-SVP on C and H past 12 atoms), with core potentials beyond Kr, and with diffuse s and p functions for an anion. Differences of its forces gave the harmonic vibrations. Hirshfeld's charges and spins rest on spherical, spin-restricted Hartree–Fock atoms in their ground configurations, with fractional fillings.", "search": "A neutral's shapes, conformers and spins were searched with the learned potential OrbMol-v2, and then with DFT. Each ion was relaxed in its likely spins, first in def2-SVP, from the neutral's structure, from forms that the potential proposed and, with up to 8 atoms, from stretched and bent ones. NMe2⁺ also started with a hydrogen moved on to the radical's N, O or S. An ion is given in the lowest form that any start reached, even if its bonds changed. Other isomers weren't searched for, and may lie lower.", "energies": "Differences of single points on those structures, with all electrons and scalar relativity (X2C), in x2c-TZVPPall with diffuse s, p and d functions (on H, x2c-TZVPall with a diffuse s). Each electronic state is the lowest found in ωB97X-D3(BJ), and the other methods start from it. Open shells are unrestricted, and so is a singlet where that was found to lower it. The main method is ωB97M-V, whose VV10 term is added after convergence, and B2GP-PLYP is a double hybrid. Each species has the spin that is lowest in ωB97M-V, unless all three other functionals put another lower. PBE0, and r²SCAN more so, tend to spread a hole or an extra electron too widely, which makes such ions too stable. An anion counts only if it holds its electron, in ωB97M-V and at its own structure, since the energy of one that doesn't depends on the basis.", "shared_terms": "Every method's value includes the same spin–orbit shift, from two-component X2C with Boettger's screening, in a split-valence basis, with 30% exact and 70% non-collinear Slater exchange, whose spin part is scaled where a transition metal's spin would otherwise change. In tests that scaling itself lowered a state by up to 0.14 eV (2% of an ionisation energy), and which states had it isn't recorded. The shift can also miss much of a degenerate level's lowering, which matters most in small radicals of heavy metals. Adiabatic values and thresholds are for 0 K, with the same unscaled zero-point energies. Vertical ones have none. An affinity is positive where the anion lies below the neutral.", "neutrals_whose_search_was_refined_in_PBE0-D3(BJ)_in_dft": ["W(NtBu)2(NMe2)", "W(NtBu)2", "NMe2"]}, "checks_against_measurements": ["On 24 measured vertical ionisation energies of transition metals' compounds (d⁰ and d¹⁰ halides and oxides, metallocenes and two carbonyls), ωB97M-V is off by a mean of 0.22 eV (2.3%), which passes the limit of 5% that was set beforehand, as do its trends. It had no case like this one, so this counts as unchecked.", "On 23 measured adiabatic ionisation energies of transition metals' compounds (small oxides, carbonyls, Cp compounds and three monofluorides), ωB97M-V is off by a mean of 0.22 eV (2.9%), which passes the limit of 5% that was set beforehand, as do its trends. It had no case like this one, so this counts as unchecked.", "On 36 measured adiabatic electron affinities of transition metals' compounds (mostly oxides and carbonyls, with only two halides), ωB97M-V is off by a mean of 0.20 eV (9.8%), which passes the limit of 12% that was set beforehand, as do its trends. It had no case like this one, so this counts as unchecked.", "On 14 measured vertical detachment energies (two thirds of them of metal halides' closed-shell anions), ωB97M-V is off by a mean of 0.13 eV (2.7%), but that is too few to judge. It gave no value for 1 more. Its mean signed error is -2.0%, and its largest is 0.22 eV. Its differences between related molecules are 17% off, and 5 of the 5 that are clearly not zero have the right sign. The other methods' mean errors are PBE0-D3(BJ) 11.1% on 14, r²SCAN-D4 15.0% on 14, B2GP-PLYP-D3(BJ) 5.4% on 14, CCSD(T) 1.2% on 14.", "On 16 measured thresholds of dissociative ionisation (of halomethanes, three hydrides and three carbonyls), ωB97M-V is off by a mean of 0.25 eV (2.1%), which passes the limit of 3% that was set beforehand, as do its trends. It had no case like this one, so this counts as unchecked.", "Vertical affinities and the other thresholds have no check of their own."], "check_of_the_search": "120 of these molecules, of up to 25 atoms, were drawn at random and calculated again from other starts, with twice the search. Of 63 main-group ones, 59 kept their ionisation energies and adiabatic affinity within 0.05 eV (about 0.5% of an ionisation energy), and in 1 a value changed by over 0.2 eV or only one search found the ion. Of 57 with a transition metal, 54 kept their ionisation energies and adiabatic affinity within 0.05 eV (about 0.5% of an ionisation energy), and in none a value changed by over 0.2 eV or only one search found the ion.", "check_in_a_second_code": "Psi4 1.11 repeated ωB97M-V's single points for 56 small molecules drawn at random, from its own first guess and with no search for the electronic state. Of 99 adiabatic ionisation energies and affinities, 88 agree within 0.02 eV (about 0.2% of an ionisation energy, or 1% of an affinity), and 9 differ by over 0.1 eV. In 8 of those Psi4's total energies are the higher, as they would be if it stopped in a higher state. The median difference is 0.3 meV. ", "doubts": ["Some of these results are doubtful; see the notes after them."], "ionisation": {"vertical_ionisation_energy": {"eV": {"ωB97M-V": 7.18, "PBE0-D3(BJ)": 7.04, "r²SCAN-D4": 7.01, "B2GP-PLYP-D3(BJ)": 6.85}, "agreement": "They agree on its sign, and span 0.33 eV (5% of ωB97M-V's).", "of_which_eV": {"spin–orbit": 0.0}}, "adiabatic_ionisation_energy": {"eV": {"ωB97M-V": 6.64, "PBE0-D3(BJ)": 6.43, "r²SCAN-D4": 6.41, "B2GP-PLYP-D3(BJ)": 6.18}, "agreement": "They agree on its sign, and span 0.46 eV (7% of ωB97M-V's).", "of_which_eV": {"zero-point": 0.05, "spin–orbit": -0.04}}, "the_ion's_relaxation_from_the_neutral's_structure_in_ωB97M-V_eV": -0.55, "the_orbital_that_is_emptied_in_ωB97M-V": {"percent_on": {"W 5d": 56, "W 6s": 27, "N 2p": 12}, "rms_radius_Å": 1.6, "without_that_electron_it_is_a": "singlet"}}, "attachment": {"vertical_electron_affinity": {"eV": {"ωB97M-V": 1.06, "PBE0-D3(BJ)": 0.88, "r²SCAN-D4": 0.85, "B2GP-PLYP-D3(BJ)": 0.94}, "agreement": "They agree on its sign, and span 0.21 eV (20% of ωB97M-V's).", "of_which_eV": {"spin–orbit": 0.02}}, "adiabatic_electron_affinity": {"eV": {"ωB97M-V": 1.27, "PBE0-D3(BJ)": 1.09, "r²SCAN-D4": 1.07, "B2GP-PLYP-D3(BJ)": 1.15}, "agreement": "They agree on its sign, and span 0.20 eV (16% of ωB97M-V's).", "of_which_eV": {"zero-point": 0.08, "spin–orbit": 0.0}}, "anion's_vertical_detachment_energy": {"eV": {"ωB97M-V": 1.31, "PBE0-D3(BJ)": 1.12, "r²SCAN-D4": 1.1, "B2GP-PLYP-D3(BJ)": 1.21}, "agreement": "They agree on its sign, and span 0.21 eV (16% of ωB97M-V's).", "of_which_eV": {"spin–orbit": 0.03}}, "the_ion's_relaxation_from_the_neutral's_structure_in_ωB97M-V_eV": -0.16, "the_extra_electron's_orbital_in_the_relaxed_anion_in_ωB97M-V": {"percent_on": {"W 5d": 64, "W 6s": 32}, "rms_radius_Å": 1.7, "without_that_electron_it_is_a": "doublet"}}, "breaking": {"a_threshold_is": "The least energy that an electron has to bring, for two parts at rest in their lowest forms. An ion can appear later than that, since no barrier or rate of breaking is calculated, and attachment happens only at the molecule's resonances, which aren't calculated either. A negative threshold means that the step gives out energy. To break a bond into neutrals or an ion pair, an electron usually has to excite the molecule first, which can take several eV more than the energy given. Only the breaks that are listed were calculated, and another, such as one within a ligand or the loss of H2 or HX, may need less.", "breaks": [{"parts": [{"species": "W(NtBu)(NMe2)", "name": "(tert-butylimido)(dimethylamido)tungsten", "spins": {"W(NtBu)(NMe2)": "quartet", "W(NtBu)(NMe2)⁺": "singlet", "W(NtBu)(NMe2)⁻": "triplet"}, "in_ωB97M-V_eV": {"adiabatic ionisation energy": 6.14, "adiabatic electron affinity": 1.2}}, {"species": "NtBu", "name": "tert-butylnitrene", "spins": {"NtBu": "triplet", "NtBu⁺": "doublet", "NtBu⁻": "doublet"}, "in_ωB97M-V_eV": {"adiabatic ionisation energy, to NtBu⁺ (rearranged)": 6.0, "adiabatic electron affinity": 0.28}, "notes": ["NtBu⁺ has 1 stretched or broken C–C bond (2.60 Å) and 1 new C–N contact at a bonding distance (1.42 Å)."]}], "thresholds": [{"bond dissociation energy at 0 K": "W(NtBu)2(NMe2) → W(NtBu)(NMe2) + NtBu", "eV": {"ωB97M-V": 5.77, "PBE0-D3(BJ)": 5.65, "r²SCAN-D4": 5.73, "B2GP-PLYP-D3(BJ)": 6.22}, "agreement": "They agree on its sign, and span 0.57 eV (10% of ωB97M-V's).", "of_which_eV": {"zero-point": -0.14, "spin–orbit": 0.04}}, {"dissociative ionisation": "e⁻ + W(NtBu)2(NMe2) → W(NtBu)(NMe2)⁺ + NtBu + 2 e⁻", "eV": {"ωB97M-V": 11.91, "PBE0-D3(BJ)": 11.81, "r²SCAN-D4": 11.79, "B2GP-PLYP-D3(BJ)": 12.05}, "agreement": "They agree on its sign, and span 0.26 eV (2% of ωB97M-V's).", "of_which_eV": {"zero-point": -0.09, "spin–orbit": 0.0}, "dissociation_energy_of_W(NtBu)2(NMe2)⁺_into_these_in_ωB97M-V_eV": 5.26}, {"dissociative ionisation": "e⁻ + W(NtBu)2(NMe2) → W(NtBu)(NMe2) + NtBu⁺ (rearranged) + 2 e⁻", "eV": {"ωB97M-V": 11.77, "PBE0-D3(BJ)": 11.58, "r²SCAN-D4": 11.63, "B2GP-PLYP-D3(BJ)": 12.22}, "agreement": "They agree on its sign, and span 0.64 eV (5% of ωB97M-V's).", "of_which_eV": {"zero-point": -0.14, "spin–orbit": 0.04}, "dissociation_energy_of_W(NtBu)2(NMe2)⁺_into_these_in_ωB97M-V_eV": 5.13}, {"dissociative attachment": "e⁻ + W(NtBu)2(NMe2) → W(NtBu)(NMe2)⁻ + NtBu", "eV": {"ωB97M-V": 4.57, "PBE0-D3(BJ)": 4.77, "r²SCAN-D4": 4.94, "B2GP-PLYP-D3(BJ)": 5.12}, "agreement": "They agree on its sign, and span 0.55 eV (12% of ωB97M-V's).", "of_which_eV": {"zero-point": -0.19, "spin–orbit": 0.02}, "dissociation_energy_of_W(NtBu)2(NMe2)⁻_into_these_in_ωB97M-V_eV": 5.84}, {"dissociative attachment": "e⁻ + W(NtBu)2(NMe2) → W(NtBu)(NMe2) + NtBu⁻", "eV": {"ωB97M-V": 5.49, "PBE0-D3(BJ)": 5.45, "r²SCAN-D4": 5.44, "B2GP-PLYP-D3(BJ)": 5.98}, "agreement": "They agree on its sign, and span 0.54 eV (10% of ωB97M-V's).", "of_which_eV": {"zero-point": -0.22, "spin–orbit": 0.04}, "dissociation_energy_of_W(NtBu)2(NMe2)⁻_into_these_in_ωB97M-V_eV": 6.77}, {"ion pair": "e⁻ + W(NtBu)2(NMe2) → W(NtBu)(NMe2)⁻ + NtBu⁺ (rearranged) + e⁻", "eV": {"ωB97M-V": 10.57, "PBE0-D3(BJ)": 10.69, "r²SCAN-D4": 10.84, "B2GP-PLYP-D3(BJ)": 11.13}, "agreement": "They agree on its sign, and span 0.56 eV (5% of ωB97M-V's).", "of_which_eV": {"zero-point": -0.19, "spin–orbit": 0.02}}]}, {"parts": [{"species": "W(NtBu)2", "name": "bis(tert-butylimido)tungsten", "spins": {"W(NtBu)2": "singlet", "W(NtBu)2⁺": "doublet", "W(NtBu)2⁻": "doublet"}, "in_ωB97M-V_eV": {"adiabatic ionisation energy": 6.71, "adiabatic electron affinity": 1.32}}, {"species": "NMe2", "name": "dimethylaminyl radical", "spins": {"NMe2": "doublet", "NMe2⁺": "singlet", "NMe2⁻": "singlet"}, "in_ωB97M-V_eV": {"adiabatic ionisation energy, to NMe2⁺ (rearranged)": 5.76, "adiabatic electron affinity": 0.47}, "notes": ["NMe2⁺ has 1 stretched or broken C–H bond (1.97 Å) and 1 new N–H contact at a bonding distance (1.02 Å).", "In the search's def2-SVP, the lowest form with the neutral's bonds is a triplet 3.2 eV higher, which may not be a minimum."]}], "thresholds": [{"bond dissociation energy at 0 K": "W(NtBu)2(NMe2) → W(NtBu)2 + NMe2", "eV": {"ωB97M-V": 3.92, "PBE0-D3(BJ)": 3.9, "r²SCAN-D4": 3.87, "B2GP-PLYP-D3(BJ)": 4.01}, "agreement": "They agree on its sign, and span 0.14 eV (4% of ωB97M-V's).", "of_which_eV": {"zero-point": -0.12, "spin–orbit": -0.02}}, {"dissociative ionisation": "e⁻ + W(NtBu)2(NMe2) → W(NtBu)2⁺ + NMe2 + 2 e⁻", "eV": {"ωB97M-V": 10.63, "PBE0-D3(BJ)": 10.36, "r²SCAN-D4": 10.3, "B2GP-PLYP-D3(BJ)": 10.59}, "agreement": "They agree on its sign, and span 0.33 eV (3% of ωB97M-V's).", "of_which_eV": {"zero-point": -0.1, "spin–orbit": 0.02}, "dissociation_energy_of_W(NtBu)2(NMe2)⁺_into_these_in_ωB97M-V_eV": 3.99}, {"dissociative ionisation": "e⁻ + W(NtBu)2(NMe2) → W(NtBu)2 + NMe2⁺ (rearranged) + 2 e⁻", "eV": {"ωB97M-V": 9.68, "PBE0-D3(BJ)": 9.78, "r²SCAN-D4": 9.86, "B2GP-PLYP-D3(BJ)": 9.74}, "agreement": "They agree on its sign, and span 0.18 eV (2% of ωB97M-V's).", "of_which_eV": {"zero-point": 0.03, "spin–orbit": -0.02}, "dissociation_energy_of_W(NtBu)2(NMe2)⁺_into_these_in_ωB97M-V_eV": 3.03}, {"dissociative attachment": "e⁻ + W(NtBu)2(NMe2) → W(NtBu)2⁻ + NMe2", "eV": {"ωB97M-V": 2.6, "PBE0-D3(BJ)": 2.72, "r²SCAN-D4": 2.61, "B2GP-PLYP-D3(BJ)": 2.88}, "agreement": "They agree on its sign, and span 0.28 eV (11% of ωB97M-V's).", "of_which_eV": {"zero-point": -0.19, "spin–orbit": -0.2}, "dissociation_energy_of_W(NtBu)2(NMe2)⁻_into_these_in_ωB97M-V_eV": 3.88}, {"dissociative attachment": "e⁻ + W(NtBu)2(NMe2) → W(NtBu)2 + NMe2⁻", "eV": {"ωB97M-V": 3.45, "PBE0-D3(BJ)": 3.5, "r²SCAN-D4": 3.47, "B2GP-PLYP-D3(BJ)": 3.55}, "agreement": "They agree on its sign, and span 0.10 eV (3% of ωB97M-V's).", "of_which_eV": {"zero-point": -0.19, "spin–orbit": -0.02}, "dissociation_energy_of_W(NtBu)2(NMe2)⁻_into_these_in_ωB97M-V_eV": 4.73}, {"ion pair": "e⁻ + W(NtBu)2(NMe2) → W(NtBu)2⁻ + NMe2⁺ (rearranged) + e⁻", "eV": {"ωB97M-V": 8.36, "PBE0-D3(BJ)": 8.6, "r²SCAN-D4": 8.6, "B2GP-PLYP-D3(BJ)": 8.61}, "agreement": "They agree on its sign, and span 0.25 eV (3% of ωB97M-V's).", "of_which_eV": {"zero-point": -0.04, "spin–orbit": -0.2}}]}], "notes": ["In ωB97M-V the lowest dissociative ionisation here is e⁻ + W(NtBu)2(NMe2) → W(NtBu)2 + NMe2⁺ (rearranged) + 2 e⁻, at 9.68 eV. It's the lowest in the other methods too.", "Of the thresholds given, the lowest whose ion keeps its own bonds is e⁻ + W(NtBu)2(NMe2) → W(NtBu)2⁺ + NMe2 + 2 e⁻, at 10.63 eV.", "In ωB97M-V the lowest dissociative attachment here is e⁻ + W(NtBu)2(NMe2) → W(NtBu)2⁻ + NMe2, at 2.60 eV. It's the lowest in the other methods too."]}, "structures": [{"species": "W(NtBu)2(NMe2)", "spin": "doublet", "⟨S²⟩_in_ωB97M-V": 0.76, "in_ωB97X-D3(BJ)": {"parts": [{"part": "W", "count": 1, "Hirshfeld_charge_e": 0.52, "Hirshfeld_spin": 0.99}, {"part": "NtBu", "count": 2, "distances_Å": {"W–N": 1.758}, "Hirshfeld_charge_e": -0.24, "Hirshfeld_spin": 0.0}, {"part": "NMe2", "count": 1, "distances_Å": {"W–N": 1.959}, "Hirshfeld_charge_e": -0.04, "Hirshfeld_spin": 0.01}], "angles_degrees": {"N–W–N": [117, 118]}, "zero_point_energy_eV": 9.179, "atoms_Å": "W 0.000 0.000 0.000; C 0.986 3.547 -1.300; C 1.733 2.623 -0.327; C 2.998 2.065 -0.993; C 2.099 3.387 0.954; N 0.851 1.538 0.028; H 0.703 2.993 -2.209; H 1.618 4.402 -1.592; H 0.068 3.934 -0.833; H 3.696 2.875 -1.260; H 2.732 1.515 -1.908; H 3.511 1.369 -0.311; H 2.611 2.718 1.664; H 1.192 3.776 1.441; H 2.767 4.234 0.727; C 2.675 -2.008 -1.931; C 1.184 -1.858 -2.267; C 1.007 -0.988 -3.520; C 0.547 -3.239 -2.486; N 0.516 -1.211 -1.164; H 3.127 -1.019 -1.761; H 2.800 -2.605 -1.014; H 3.215 -2.508 -2.751; H 1.493 -1.453 -4.393; H 1.451 0.006 -3.358; H -0.063 -0.854 -3.744; H 0.647 -3.853 -1.578; H 1.032 -3.768 -3.323; H -0.525 -3.133 -2.715; C -2.847 -1.004 0.048; N -1.910 0.043 0.434; C -2.581 1.204 1.004; H -3.411 -1.364 0.928; H -3.576 -0.627 -0.692; H -2.310 -1.854 -0.393; H -1.849 1.980 1.266; H -3.136 0.923 1.918; H -3.305 1.633 0.286"}}, {"species": "W(NtBu)2(NMe2)⁺", "spin": "singlet", "spins_relaxed": ["singlet", "triplet"], "starts_relaxed": {"by the learned potential": 42, "by DFT": 3}, "in_ωB97X-D3(BJ)": {"parts": [{"part": "W", "count": 1, "Hirshfeld_charge_e": 0.87}, {"part": "NtBu", "count": 2, "distances_Å": {"W–N": 1.731}, "Hirshfeld_charge_e": -0.01}, {"part": "NMe2", "count": 1, "distances_Å": {"W–N": 1.911}, "Hirshfeld_charge_e": 0.15}], "angles_degrees": {"N–W–N": [105, 111]}, "zero_point_energy_eV": 9.231, "atoms_Å": "W 0.000 0.000 0.000; C -2.065 1.493 -2.829; C -1.896 2.072 -1.421; C -1.401 3.524 -1.481; C -3.203 1.974 -0.623; N -0.892 1.308 -0.699; H -1.109 1.507 -3.375; H -2.430 0.457 -2.785; H -2.793 2.090 -3.399; H -2.140 4.148 -2.005; H -0.447 3.591 -2.026; H -1.259 3.931 -0.469; H -3.528 0.927 -0.531; H -3.079 2.395 0.386; H -3.996 2.539 -1.136; C -0.914 -3.907 -0.728; C -1.298 -2.543 -1.317; C -2.783 -2.244 -1.071; C -0.957 -2.476 -2.811; N -0.522 -1.526 -0.624; H -1.469 -4.707 -1.240; H 0.162 -4.099 -0.857; H -1.155 -3.953 0.344; H -3.403 -3.015 -1.552; H -3.007 -2.244 0.007; H -3.060 -1.266 -1.489; H 0.114 -2.667 -2.975; H -1.207 -1.489 -3.227; H -1.528 -3.240 -3.360; C -0.767 -1.258 2.589; N -0.509 -0.022 1.842; C -1.032 1.159 2.537; H -0.286 -1.191 3.578; H -0.362 -2.127 2.058; H -1.852 -1.391 2.734; H -0.830 2.071 1.964; H -0.546 1.245 3.522; H -2.119 1.058 2.688"}}, {"species": "W(NtBu)2(NMe2)⁻", "spin": "singlet", "spins_relaxed": ["singlet", "triplet"], "starts_relaxed": {"by the learned potential": 76, "by DFT": 6}, "in_ωB97X-D3(BJ)": {"parts": [{"part": "W", "count": 1, "Hirshfeld_charge_e": 0.22}, {"part": "NtBu", "count": 2, "distances_Å": {"W–N": 1.779}, "Hirshfeld_charge_e": -0.48}, {"part": "NMe2", "count": 1, "distances_Å": {"W–N": 1.99}, "Hirshfeld_charge_e": -0.26}], "angles_degrees": {"N–W–N": [119, 121]}, "zero_point_energy_eV": 9.1, "atoms_Å": "W 0.000 0.000 0.000; C 0.599 4.022 -0.349; C 1.500 2.775 -0.300; C 2.168 2.571 -1.671; C 2.584 2.962 0.776; N 0.704 1.633 0.031; H -0.193 3.876 -1.100; H 1.173 4.932 -0.605; H 0.114 4.173 0.629; H 2.792 3.438 -1.960; H 1.393 2.414 -2.438; H 2.798 1.668 -1.644; H 3.214 2.060 0.826; H 2.112 3.096 1.763; H 3.223 3.839 0.564; C 2.646 -2.012 -1.997; C 1.142 -1.880 -2.293; C 0.941 -1.080 -3.592; C 0.525 -3.283 -2.454; N 0.501 -1.203 -1.208; H 3.088 -1.011 -1.875; H 2.793 -2.558 -1.052; H 3.177 -2.545 -2.808; H 1.408 -1.584 -4.459; H 1.381 -0.077 -3.479; H -0.135 -0.952 -3.786; H 0.656 -3.856 -1.521; H 0.991 -3.845 -3.284; H -0.556 -3.193 -2.649; C -1.995 -1.793 1.432; N -1.365 -0.493 1.361; C -1.836 0.402 2.394; H -1.798 -2.290 2.406; H -3.098 -1.718 1.318; H -1.614 -2.445 0.633; H -1.336 1.377 2.309; H -1.632 -0.002 3.409; H -2.932 0.570 2.321"}}], "notes_on_the_results": {"doubts": ["The doublet of W(NtBu)(NMe2) lies too close to its quartet to be sure of its spin.", "The triplet of W(NtBu)(NMe2)⁺ lies too close to its singlet to be sure of its spin.", "In ωB97M-V, W(NtBu)(NMe2)⁺ is a mixture of spins (⟨S²⟩ is 0.39, against 0.00 for a pure singlet), and no energy is corrected for that.", "The methods disagree on the spin of W(NtBu)(NMe2)⁻: the singlet is lower in r²SCAN-D4, by up to 0.05 eV. The relaxed W(NtBu)(NMe2)⁻ is taken as the triplet in every method.", "In ωB97M-V, W(NtBu)2 is a mixture of spins (⟨S²⟩ is 0.27, against 0.00 for a pure singlet), and no energy is corrected for that.", "In the reference determinant of B2GP-PLYP-D3(BJ), W(NtBu)2⁺ is a mixture of spins (⟨S²⟩ is 0.99, against 0.75 for a pure doublet), which makes B2GP-PLYP-D3(BJ) less sure."]}, "run_times": ["ωB97X-D3(BJ) relaxations of a neutral species, with its vibrations, and its single points in four functionals and with spin–orbit coupling, and its ions at that structure, its Hartree–Fock orbitals and its dipole in small fields, in PySCF (38 atoms): 4,619 s on 32 vCPUs (AMD EPYC).", "search over the ions' shapes, conformers and spins, with the learned potential OrbMol-v2, 5 runs (9 to 38 atoms): 78 to 729 s each on 4 vCPUs (AMD EPYC).", "ωB97X-D3(BJ) relaxations of a cation, with its vibrations, and its single points in four functionals and with spin–orbit coupling, in PySCF (38 atoms): 5,602 s on 32 vCPUs (AMD EPYC).", "ωB97X-D3(BJ) relaxations of an anion, with its vibrations, and its single points in four functionals and with spin–orbit coupling, in PySCF (38 atoms): 3,515 s on 32 vCPUs (AMD EPYC).", "search over shapes, conformers and spins, with the learned potential OrbMol-v2, 2 runs (14 to 24 atoms): 24 to 131 s each on 4 vCPUs (AMD EPYC).", "ωB97X-D3(BJ) relaxations of a neutral species, with its vibrations, and its single points in four functionals and with spin–orbit coupling, and its ions at that structure, its Hartree–Fock orbitals and its dipole in small fields, in PySCF, 2 runs (24 to 29 atoms): 4,399 to 4,529 s each on 16 vCPUs (AMD EPYC, Intel Xeon).", "ωB97X-D3(BJ) relaxations of a cation, with its vibrations, and its single points in four functionals and with spin–orbit coupling, in PySCF, 2 runs (24 to 29 atoms): 3,085 to 3,179 s each on 16 vCPUs (AMD EPYC).", "ωB97X-D3(BJ) relaxations of an anion, with its vibrations, and its single points in four functionals and with spin–orbit coupling, in PySCF, 2 runs (24 to 29 atoms): 3,185 to 4,628 s each on 16 vCPUs (AMD EPYC).", "ωB97X-D3(BJ) relaxations of a neutral species, with its vibrations, and its single points in four functionals and with spin–orbit coupling, and its ions at that structure, its Hartree–Fock orbitals and its dipole in small fields, in PySCF, 2 runs (9 to 14 atoms): 333 to 732 s each on 4 vCPUs (AMD EPYC).", "ωB97X-D3(BJ) relaxations of a cation, with its vibrations, and its single points in four functionals and with spin–orbit coupling, in PySCF, 2 runs (9 to 14 atoms): 185 to 588 s each on 4 vCPUs (AMD EPYC, Intel Xeon).", "ωB97X-D3(BJ) relaxations of an anion, with its vibrations, and its single points in four functionals and with spin–orbit coupling, in PySCF, 2 runs (9 to 14 atoms): 236 to 656 s each on 4 vCPUs (AMD EPYC)."]}